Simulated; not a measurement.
{"formula": "CaAu2GeS4", "space_group": "I222", "property": "spin–orbit splittings at the band edges", "method": {"name": "r²SCAN with spin–orbit coupling", "program": "dft", "known_error": "In our tests on 11 semiconductors with no atom heavier than tellurium, r²SCAN's split-off energies were typically 5% under the measured ones (in Carrier and Wei, arXiv:cond-mat/0403409), while its gaps are usually too narrow, and its spin splittings have had only one test against measurement (Sakano et al., arXiv:1205.3005)."}, "notes": ["The bands, and so the gap, were made self-consistent with spin–orbit coupling, with no atom moved.", "Coordinates of k are in the reciprocal axes of the conventional cell.", "The remaining notes are on the crystal's structure and ground state.", "The gap in r²SCAN+rVV10 is typically 20 to 30% too narrow, by our tests."], "structure": {"cell": {"a": 6.297, "b": 6.92, "c": 8.454}, "sites": [["Ca", "2a", 0, 0, 0], ["Au", "4h", 0.5, 0.2836, 0], ["Ge", "2d", 0, 0.5, 0], ["S", "8k", 0.1973, 0.3074, 0.1552]], "relaxed_in": "r²SCAN+rVV10", "starting_structure": "a calculated one from the Alexandria database"}, "values": {"r²SCAN_gap_without_the_coupling_eV": 1.24, "r²SCAN_gap_with_the_coupling_eV": 1.16, "valence_top_at": "near k = (0.03, 0, 0.99)", "conduction_bottom_at": "near k = (0.01, 0, 0.01)", "valence_spin_splitting_meV": 10, "valence_spin_splitting_coefficient_α_eV_Å": 0.22, "conduction_spin_splitting_meV": 6, "conduction_spin_splitting_coefficient_α_eV_Å": 0.29}, "ground_state": {"method": "r²SCAN+rVV10", "program": "dft", "energy_above_hull_meV_per_atom": 59, "magnetic_order": "none"}, "notes_on_the_results": {"notes": ["Without the coupling, neither edge is a threefold level that lies clear of the other bands, so no split-off energy is given.", "Spins at the valence edge: the band's two branches lie 9.9 meV apart. The edge lies 0.032 Å⁻¹ from the zone-boundary point k = (0, 0, 1), where time reversal makes them meet, and 2.5 meV higher than the band there. Near that point they part by 2αk, with a linear coefficient α of 0.22 eV Å along [0 1 0], 0.16 along [1 0 0], and next to nothing at right angles to both. The edge's offset is partly in a direction with less splitting, and parts the levels only as 0.023 Å⁻¹ would at the largest α. The spins point towards the point or away from it, in a radial pattern, one way where k lies along [0 0 1] and the other way where it lies across that. Their component along any one axis makes up at most 65% of their squared length, with each direction of k weighted by its splitting squared. Rashba's pattern makes up 0% of the spins' squared length, with the same weights.", "Spins at the conduction edge: the band's two branches lie 6.2 meV apart. The edge lies 0.013 Å⁻¹ from Γ, where time reversal makes them meet, and 1.2 meV lower than the band there. Near Γ they part by 2αk, with a linear coefficient α of 0.29 eV Å along [1 0 0], 0.13 along [0 1 0], and 0.09 at right angles to both. The spins point towards the point or away from it, in a radial pattern, one way where k lies along [1 0 0] and the other way where it lies across that. Their component along any one axis makes up at most 76% of their squared length, with each direction of k weighted by its splitting squared. Rashba's pattern makes up 0% of the spins' squared length, with the same weights."]}, "run_times": {"this_property": ["r²SCAN single point, 2 runs (8 atoms): 9 s (4×4×4 k-mesh) and 16 s (6×6×6 k-mesh) on 4 vCPUs (AMD EPYC).", "r²SCAN single point with band energies, 2 runs (8 atoms, 4×4×4 k-mesh): 10 s (bands at 8 k-points) and 20 s (bands at 76 k-points) on 4 vCPUs (AMD EPYC).", "r²SCAN+SOC single point with band energies (8 atoms, 4×4×4 k-mesh, with a search for the band edges over many further k-points): 22 s on 16 vCPUs (AMD EPYC).", "Together these used 9.5 vCPU-minutes."]}}